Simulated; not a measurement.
{"formula": "Ba3Sn2P4", "space_group": "P2_1/c", "property": "Bader charges", "method": {"name": "r²SCAN+rVV10, with Bader's analysis of the density", "program": "our DFT code", "known_error": "In our tests on over 100 crystals, our DFT code's and VASP's mean charges of an element differed by 0.01 e in the median, and by about 0.3 e at most, in perchlorates, where our DFT code's match a calculation with all the electrons."}, "notes": ["Sites are numbered by element in the order of the structure's list, and are given only where an element's atoms differ by 0.05 e or more.", "A Bader charge is not an oxidation state: in a salt it's usually smaller, and in an alloy it also counts how the atoms share the space.", "Our own script averages the atoms' charges, and gives any maximum of the density on a bond between two like atoms of a non-metal or metalloid to those atoms.", "The values leave out spin–orbit coupling."], "caution": "The crystal's structure or ground state is in some doubt; see the notes after the results.", "values": {"mean_charges_e": {"Ba": 1.38, "Sn": 0.67, "P": -1.37}, "charges_of_unlike_sites_e": {"P1": -1.26, "P2": -1.47, "P3": -1.48, "P4": -1.27}, "mean_basin_volumes_Å3": {"Ba": 28.5, "Sn": 24.8, "P": 35.6}}, "structure": {"cell": {"a": 7.906, "b": 19.331, "c": 7.878, "beta": 112.82}, "sites": [["Ba", "4e", 0.1813, 0.1955, 0.0515], ["Ba", "4e", 0.233, 0.0614, 0.5481], ["Ba", "4e", 0.2968, 0.688, 0.9302], ["Sn", "4e", 0.2276, 0.5055, 0.5542], ["Sn", "4e", 0.3542, 0.6203, 0.413], ["P", "4e", 0.0268, 0.5571, 0.7099], ["P", "4e", 0.0694, 0.6793, 0.1989], ["P", "4e", 0.4421, 0.1897, 0.8166], ["P", "4e", 0.4688, 0.072, 0.2811]], "relaxed_in": "r²SCAN+rVV10", "starting_structure": "a measured one from the Crystallography Open Database"}, "ground_state": {"method": "r²SCAN+rVV10", "program": "our DFT code", "energy_above_hull_meV_per_atom": 0, "magnetic_order": "none"}, "notes_on_the_results": {"notes": ["The remaining notes are on the crystal's structure and ground state.", "At its size, the gap in r²SCAN+rVV10 is typically 20 to 40% too narrow, by our tests, and can be under half the real one."]}, "run_times": {"this_property": ["Our DFT code, r²SCAN+rVV10 single point with Bader charges (36 atoms, 48 k-points): 47 s on 16 vCPUs (AMD EPYC)."]}}